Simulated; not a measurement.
{"formula": "Zr3Co2Au3", "space_group": "P-62m", "property": "magnetocrystalline anisotropy and orbital moments", "method": {"name": "r²SCAN with spin–orbit coupling, in the projected form, by second variation, summed by tetrahedra, without the spins' canting", "program": "dft", "known_error": "On 20 ferromagnetic metals in our tests, given their measured structures and orders, it had the measured easy direction for 16 and the anisotropy constant within a factor of two for 10, but another order can reverse its sign. r²SCAN has no unique form for spins that can tilt. On 60 random magnets with small cells, in the DFT code but with smearing, older PAW data and coarser k-meshes, the spin–orbit part in its multicollinear form, which we trust less, differed from the projected form's by a median of 21%, and had the other sign for 6."}, "notes": ["With so heavy an element, second variation can be a third off a self-consistent result.", "The anisotropy is for 0 K, and includes the dipolar energy. We haven't tested the orbital moments against measurements.", "The remaining notes are on the crystal's structure and ground state.", "r²SCAN puts the magnetic metals Cr, Fe and Co too low in energy beside many of their compounds, so one that has been made can seem unstable, most of all where that element is among its competing phases.", "r²SCAN can give a metal moments that are too large, or that the real one lacks, and can choose the wrong order."], "structure": {"cell": {"a": 7.027, "c": 3.236}, "sites": [["Zr", "3f", 0.4175, 0, 0], ["Co", "2d", "1/3", "2/3", 0.5], ["Au", "3g", 0.7656, 0, 0.5]], "relaxed_in": "r²SCAN", "starting_structure": "a guess, made by putting other elements into a known structure and scaling its cell"}, "values": {"anisotropy_constant_MJ_per_m3": -0.16, "anisotropy_energy_meV_per_magnetic_atom": -0.07, "easy_plane_at_right_angles_to": "c", "direction_is_clear_of_the_k_point_error": true, "orbital_moments_μB": {"spins along c": {"Co": 0.028}, "spins along a": {"Co": 0.037}}}, "ground_state": {"method": "r²SCAN", "program": "dft", "energy_above_hull_meV_per_atom": 22, "magnetic_order": "antiferromagnetic"}, "notes_on_the_results": {"notes": ["In the calculated order, spins are parallel out to 3.24 Å, and opposed in all of the Co–Co pairs at 4.06 Å and in all at 5.19 Å. The real crystal's pattern can be another.", "Spin–orbit coupling is added to the collinear state by second variation. In r²SCAN the spin moments within atomic spheres are Co ±0.92 μB.", "The spins lie in the plane at right angles to c. Along c they cost 0.070 meV per magnetic atom more, so K = −0.161 MJ/m³, to within about 0.042 from the k-points and how they are summed.", "In meV per magnetic atom, the energy along a less that along c is made of −0.076 from spin–orbit coupling in second variation with smearing, +0.004 from removing the smearing and +0.003 from the dipolar fields between the atoms (without a sample's shape). Half the change in each element's spin–orbit energy is Zr +0.006, Co −0.098, Au +0.031. That splits what two elements cause together equally between them, and would add up to the first part if second order were exact.", "Orbital moments are means over a site's atoms, projected on orthogonalised (Löwdin) atomic orbitals, in second variation, and positive where parallel to the atom's spin.", "The dipolar part is summed over the spin density of the run without spin–orbit coupling. It leaves out each atom's field on itself, taking an atom to be all the points that lie nearest to it. With touching spheres as the atoms, it would be +0.002 meV per magnetic atom, in place of +0.003.", "In its projected form, r²SCAN sees the spin density only along the direction that is being tested, so a tilt of the spins away from that direction has no exchange field. Symmetry lets the spins cant when they lie along some of these directions. The projected form leaves out the energy of that canting, which can exceed the whole anisotropy, and reverse its sign.", "The finest k-mesh has 8,748 points. The directions' energies are summed on it by tetrahedra, which have no smearing but converge more slowly with the k-mesh. The density, the spin and orbital moments and the elements' shares have a Gaussian smearing of 0.1 eV. The PAW data and the cutoff, of 561 eV, are the defaults of the DFT code."]}, "run_times": {"this_property": ["r²SCAN single point (8 atoms, 324 k-points, spin-polarised): 70 s on 4 vCPUs (Intel Xeon).", "NumPy and SciPy, dipolar sum over the spin density: 8 s on 4 vCPUs (Intel Xeon).", "r²SCAN single point with force-theorem magnetic anisotropy, continued from the converged state, 2 runs (8 atoms, 324 k-points, spin-polarised): 11 min (2,592-point k-mesh for the non-self-consistent bands) and 27 min (8,748-point k-mesh for the non-self-consistent bands) on 4 vCPUs (Intel Xeon).", "Together these used 2.6 vCPU-hours."]}}